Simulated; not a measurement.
{"formula": "HfIrAuZn", "space_group": "I-4m2", "property": "electric field gradients and quadrupole couplings", "method": {"name": "r²SCAN", "program": "dft", "known_error": "These runs use's own PAW data, which differ from the ground state's."}, "notes": ["The gradients are for atoms at rest. Vzz is the tensor's principal value of largest size. A coupling is the size of eQVzz/h, for the isotope's tabulated quadrupole moment Q (Stone, IAEA, INDC(NDS)-0833, 2021).", "Spin–orbit coupling is left out, which can move the gradients at and beside Hf, Ir and Au. In our tests it moved some heavy elements' by next to nothing, and Bi's in Bi₂Se₃ by over half."], "caution": "Some of these results are doubtful; see the notes after them.", "values": {"sites": {"Hf": {"Vzz_1e21_V_per_m2": -5.41, "asymmetry": 0.0, "isotope": "177Hf", "quadrupole_coupling_size_MHz": 441, "highest_NQR_line_MHz": 94.4}, "Ir": {"Vzz_1e21_V_per_m2": -17.0, "asymmetry": 0.0, "isotope": "191Ir", "quadrupole_coupling_size_MHz": 335, "highest_NQR_line_MHz": 168}, "Au": {"Vzz_1e21_V_per_m2": 5.37, "asymmetry": 0.0, "Vzz_axis": "along c", "isotope": "197Au", "quadrupole_coupling_size_MHz": 71.0, "highest_NQR_line_MHz": 35.5}, "Zn": {"Vzz_1e21_V_per_m2": 1.2, "asymmetry": 0.0, "isotope": "67Zn", "quadrupole_coupling_size_MHz": 3.55, "highest_NQR_line_MHz": 1.07}}}, "structure": {"cell": {"a": 4.069, "c": 7.802}, "sites": [["Hf", "2a", 0, 0, 0], ["Ir", "2c", 0, 0.5, 0.25], ["Au", "2d", 0, 0.5, 0.75], ["Zn", "2b", 0, 0, 0.5]], "relaxed_in": "r²SCAN", "starting_structure": "a calculated one from the Alexandria database"}, "ground_state": {"method": "r²SCAN", "program": "dft", "energy_above_hull_meV_per_atom": 100, "magnetic_order": "none"}, "notes_on_the_results": {"notes": ["By Löwdin's projections in the DFT code, Au's d orbitals hold 9.52 electrons, and dxy + dx²−y² − (dxz + dyz)/2 − dz² is −0.04, with z along the axis of Vzz. These counts move charge from anions to cations, so they compare only between sites with like neighbours, and to about 0.03 electron. A positive imbalance makes Vzz more positive, but uneven p orbitals, which aren't counted, often outweigh it.", "The gradient at Au is less sure than the known error says. Those of linear gold(I) were 11 to 38% too small, and those of square-planar gold(III) up to 1.9 mm/s off, most of all where the measured one is near zero.", "The gradient at Ir is less sure than the known error says.", "At Hf, Ir and Zn, a coarser mesh of k-points may change the gradient by up to a quarter, or by 0.04 × 10²¹ V/m² where it is small."]}, "run_times": {"this_property": ["r²SCAN single point with electric field gradients (4 atoms, 16,000 k-points): 3.2 min on 4 vCPUs (Intel Xeon).", "r²SCAN single point with electric field gradients on a coarser k-mesh as a check (4 atoms, 6,400 k-points): 42 s on 4 vCPUs (Intel Xeon).", "r²SCAN single point (4 atoms, 3,456 k-points): 41 s on 4 vCPUs (Intel Xeon).", "Together these used 18 vCPU-minutes."]}}